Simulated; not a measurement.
{"material": "Zr(0001) on Ta₂C(01−12) (anti-CdI₂ structure)", "family": "metal films on conducting carbides and nitrides", "design": {"metal": "Zr(0001)", "substrate": "Ta2C(01-12)"}, "interface": "Zr(0001) on Ta₂C(01−12) (anti-CdI₂ structure)", "metal_structure": "hcp", "model": "A clean film on a clean face, at 0 K. It is strained to a common cell with at least six of its atoms to a layer, and never to a smaller one or a multiple of that, even where the two lattices match, so it usually meets the face at many different sites. The work of adhesion is the work to part them, or twice the metal's surface energy if that is less. The contact angle follows from it by the Young–Dupré equation.", "method": "r²SCAN+rVV10 with PAW at 450 eV, in the DFT code. The learned potential PET-MAD searched for the face's reconstruction and the film's placing, and DFT relaxed the lowest that it found, with the ceramic's lower half held and the film's outer layers rigid. There is no dipole correction. Each material's crystal and surface energy, and an insulator's band edges, were calculated once beforehand, and aren't among this design's timed runs.", "check_against_measurements": {"summary": "The work of adhesion was compared with published wetting, mostly read at second hand (Samsonov 1980, Xiao 1996, Nicholas 1998, Frage 2002, and others). Nearly all is of liquid drops, whose works were divided by 0.78, the median ratio of the liquids' measured tensions to the calculated surface energies. Only six pairs on these crystals were scored, too few for a verdict. Changes between Ag, Cu, Co and Ni on TiN were 0.89 J/m² off, against 1.68 for predicting none. The one change of substrate was 2.7 J/m² off, against a single doubtful angle for Co on ZrN, so the least change is supported only for a change of metal. On TiN and TiC, Ag, Cu, Co and Sn came out 0.5 to 1.2 J/m² too high. Pairs that reacted in the laboratory or were disputed were left out, though some are allowed here, such as Co on TiC. The angle was not scored, and the height is unchecked. Those six are all on the rock salt structure. Two that were found later, Cu on Mo₂C and Ag on Ti₂SnC, were missed by 0.1 and 0.2 J/m². The second was calculated to wet fully, so its value is just twice silver's surface energy. The other structures are unchecked, as are films of Sb, Bi and compounds.", "properties": {"work of adhesion": {"bar": "missed, with an error in a change of 1.30 J/m² where at most 0.45 was allowed, on 4 independent changes where 8 were needed", "least_change_taken_as_resolved": "1.5 J/m²"}}}, "caution": "Some of these results are doubtful; see the notes after them.", "work_of_adhesion_J_per_m2": 3.9, "work_to_part_J_per_m2": 4.05, "work_to_part_before_sides_relax_J_per_m2": 5.25, "work_to_part_by_PET_MAD_J_per_m2": 3.77, "given_back_as_sides_relax_J_per_m2": {"film": 1.04, "ceramic": 0.15}, "contact_angle_degrees": 0, "metal_surface_energy_J_per_m2": 1.95, "ceramic_surface_energy_mean_of_both_faces_J_per_m2": 3.46, "first_layer_above_highest_ceramic_atom_angstrom": 1.84, "first_layer_to_nearest_ceramic_atom": {"Zr–Ta": {"least_angstrom": 2.9, "mean_angstrom": 3.02, "film_atoms": 12, "film_atoms_near_the_least": 12, "near_means_within_angstrom": 0.35}, "Zr–C": {"least_angstrom": 2.31, "mean_angstrom": 3.21, "film_atoms": 12, "film_atoms_near_the_least": 5, "near_means_within_angstrom": 0.35}}, "in_the_top_angstrom_of_a_cell_of_the_bare_face": "2 Ta and 1 C", "area_angstrom2": 113.2, "film_principal_strains": [0.0613, -0.0186], "angle_as_laid_between_film_shortest_in_plane_bond_and_face_shortest_repeat_degrees": 10.3, "k_mesh": [3, 2, 1], "crystals": ["Ta₂C is indexed in P-3m1, with a = 3.103 Å, c = 4.933 Å, as DFT relaxed it. It started from the Crystallography Open Database's entry 8101059, which PET-MAD relaxed first."], "structure_relaxed_by_PET_MAD": {"cell_angstrom": [[-6.206, 7.295, 0.0], [-9.308, -7.295, 0.0], [0.0, 0.0, 28.377]], "elements": ["Ta", "Ta", "Ta", "Ta", "Ta", "C", "C", "C", "C", "C", "Ta", "Ta", "Ta", "Ta", "Ta", "Ta", "Ta", "Ta", "Ta", "Ta", "C", "C", "C", "C", "C", "Ta", "Ta", "Ta", "Ta", "Ta", "Ta", "Ta", "Ta", "Ta", "Ta", "C", "C", "C", "C", "C", "Ta", "Ta", "Ta", "Ta", "Ta", "Ta", "Ta", "Ta", "Ta", "Ta", "C", "C", "C", "C", "C", "Ta", "Ta", "Ta", "Ta", "Ta", "Ta", "Ta", "Ta", "Ta", "Ta", "C", "C", "C", "C", "C", "Ta", "Ta", "Ta", "Ta", "Ta", "Zr", "Zr", "Zr", "Zr", "Zr", "Zr", "Zr", "Zr", "Zr", "Zr", "Zr", "Zr", "Zr", "Zr", "Zr", "Zr", "Zr", "Zr", "Zr", "Zr", "Zr", "Zr", "Zr", "Zr", "Zr", "Zr", "Zr", "Zr", "Zr", "Zr", "Zr", "Zr", "Zr", "Zr", "Zr", "Zr", "Zr", "Zr", "Zr", "Zr", "Zr", "Zr", "Zr", "Zr", "Zr", "Zr", "Zr", "Zr"], "positions_angstrom": [[-4.653, -1.872, 5.5], [-7.756, 5.422, 5.5], [-4.653, 5.422, 5.5], [-10.859, -1.872, 5.5], [-7.756, -1.872, 5.5], [-6.204, -3.366, 5.597], [-9.307, 3.929, 5.597], [-6.204, 3.929, 5.597], [-12.41, -3.366, 5.597], [-9.307, -3.366, 5.597], [-10.858, 2.494, 6.101], [-7.756, 2.494, 6.101], [-4.653, 2.494, 6.101], [-10.858, -4.801, 6.101], [-7.756, -4.801, 6.101], [-12.411, 0.162, 7.158], [-9.308, 0.162, 7.158], [-6.205, 0.162, 7.158], [-3.102, 0.162, 7.158], [-9.308, -7.133, 7.158], [-4.653, -1.349, 7.527], [-7.756, 5.945, 7.527], [-13.962, -1.349, 7.527], [-10.859, -1.349, 7.527], [-7.756, -1.349, 7.527], [-6.205, -2.846, 7.847], [-9.308, 4.449, 7.847], [-6.205, 4.449, 7.847], [-12.41, -2.846, 7.847], [-9.308, -2.846, 7.847], [-10.86, 2.131, 8.99], [-7.757, 2.131, 8.99], [-4.654, 2.131, 8.99], [-10.86, -5.164, 8.99], [-7.757, -5.164, 8.99], [-12.411, 0.624, 9.308], [-9.308, 0.624, 9.308], [-6.206, 0.624, 9.308], [-3.103, 0.624, 9.308], [-9.308, -6.671, 9.308], [-4.658, -0.879, 9.643], [-1.55, -0.88, 9.636], [-13.967, -0.872, 9.638], [-10.863, -0.869, 9.638], [-7.764, -0.871, 9.651], [-6.2, -3.177, 10.825], [-9.309, 4.087, 10.807], [-6.204, 4.087, 10.792], [-12.406, -3.195, 10.774], [-9.301, -3.195, 10.809], [-10.863, 2.62, 11.171], [-7.756, 2.594, 11.153], [-4.646, 2.597, 11.136], [-10.859, -4.687, 11.145], [-7.757, -4.68, 11.155], [-12.42, 1.113, 11.466], [-9.325, 1.101, 11.503], [-6.207, 1.085, 11.482], [-3.1, 1.081, 11.445], [-9.314, -6.204, 11.481], [-4.616, -1.208, 12.625], [-7.722, 6.05, 12.593], [-13.943, -1.204, 12.56], [-10.816, -1.202, 12.574], [-7.742, -1.182, 12.657], [-6.196, -2.655, 12.983], [-9.284, 4.576, 12.937], [-6.164, 4.592, 12.914], [-12.373, -2.648, 12.893], [-9.286, -2.665, 12.961], [-10.87, 3.144, 13.301], [-7.716, 3.107, 13.251], [-4.592, 3.137, 13.218], [-10.846, -4.159, 13.236], [-7.747, -4.144, 13.266], [-15.266, 0.738, 14.714], [-18.306, 0.478, 14.557], [-9.329, 4.936, 15.225], [-13.726, 2.677, 16.239], [-18.448, 2.768, 15.82], [-21.35, 1.11, 14.846], [-12.46, 5.314, 15.222], [-15.648, 5.017, 15.259], [-12.522, -1.913, 15.119], [-15.495, -2.365, 15.193], [-8.93, 0.886, 14.802], [-12.034, 0.797, 14.592], [-13.74, -0.246, 17.589], [-16.888, -1.2, 17.696], [-7.927, 3.01, 17.06], [-10.868, 2.712, 16.868], [-16.066, 1.803, 17.789], [-19.347, 0.874, 17.698], [-10.959, 5.392, 17.917], [-14.304, 4.905, 17.957], [-17.638, 4.541, 17.915], [-14.529, -3.535, 17.836], [-13.252, 7.622, 17.653], [-10.339, -0.054, 17.587], [-15.468, -0.05, 20.308], [-18.829, -0.658, 20.308], [-10.813, 3.597, 20.308], [-14.175, 2.989, 20.308], [-17.536, 2.382, 20.308], [-20.898, 1.774, 20.308], [-12.882, 6.029, 20.308], [-16.243, 5.421, 20.308], [-13.399, -2.482, 20.308], [-16.76, -3.09, 20.308], [-8.745, 1.166, 20.308], [-12.106, 0.558, 20.308], [-13.658, -0.658, 22.877], [-17.019, -1.266, 22.877], [-9.003, 2.99, 22.877], [-12.365, 2.382, 22.877], [-15.726, 1.774, 22.877], [-19.088, 1.166, 22.877], [-11.072, 5.421, 22.877], [-14.433, 4.813, 22.877], [-17.795, 4.205, 22.877], [-14.95, -3.697, 22.877], [-13.14, 7.853, 22.877], [-10.296, -0.05, 22.877]]}, "structure_relaxed_by_DFT": {"cell_angstrom": [[-6.206, 7.295, 0.0], [-9.308, -7.295, 0.0], [0.0, 0.0, 28.377]], "elements": ["Ta", "Ta", "Ta", "Ta", "Ta", "C", "C", "C", "C", "C", "Ta", "Ta", "Ta", "Ta", "Ta", "Ta", "Ta", "Ta", "Ta", "Ta", "C", "C", "C", "C", "C", "Ta", "Ta", "Ta", "Ta", "Ta", "Ta", "Ta", "Ta", "Ta", "Ta", "C", "C", "C", "C", "C", "Ta", "Ta", "Ta", "Ta", "Ta", "Ta", "Ta", "Ta", "Ta", "Ta", "C", "C", "C", "C", "C", "Ta", "Ta", "Ta", "Ta", "Ta", "Ta", "Ta", "Ta", "Ta", "Ta", "C", "C", "C", "C", "C", "Ta", "Ta", "Ta", "Ta", "Ta", "Zr", "Zr", "Zr", "Zr", "Zr", "Zr", "Zr", "Zr", "Zr", "Zr", "Zr", "Zr", "Zr", "Zr", "Zr", "Zr", "Zr", "Zr", "Zr", "Zr", "Zr", "Zr", "Zr", "Zr", "Zr", "Zr", "Zr", "Zr", "Zr", "Zr", "Zr", "Zr", "Zr", "Zr", "Zr", "Zr", "Zr", "Zr", "Zr", "Zr", "Zr", "Zr", "Zr", "Zr", "Zr", "Zr", "Zr", "Zr"], "positions_angstrom": [[-4.653, -1.872, 5.5], [-7.756, 5.422, 5.5], [-4.653, 5.422, 5.5], [-10.859, -1.872, 5.5], [-7.756, -1.872, 5.5], [-6.204, -3.366, 5.597], [-9.307, 3.929, 5.597], [-6.204, 3.929, 5.597], [-12.41, -3.366, 5.597], [-9.307, -3.366, 5.597], [-10.858, 2.494, 6.101], [-7.756, 2.494, 6.101], [-4.653, 2.494, 6.101], [-10.858, -4.801, 6.101], [-7.756, -4.801, 6.101], [-12.411, 0.162, 7.158], [-9.308, 0.162, 7.158], [-6.205, 0.162, 7.158], [-3.102, 0.162, 7.158], [-9.308, -7.133, 7.158], [-4.653, -1.349, 7.527], [-7.756, 5.945, 7.527], [-13.962, -1.349, 7.527], [-10.859, -1.349, 7.527], [-7.756, -1.349, 7.527], [-6.205, -2.846, 7.847], [-9.308, 4.449, 7.847], [-6.205, 4.449, 7.847], [-12.41, -2.846, 7.847], [-9.308, -2.846, 7.847], [-10.86, 2.131, 8.99], [-7.757, 2.131, 8.99], [-4.654, 2.131, 8.99], [-10.86, -5.164, 8.99], [-7.757, -5.164, 8.99], [-12.411, 0.624, 9.308], [-9.308, 0.624, 9.308], [-6.206, 0.624, 9.308], [-3.103, 0.624, 9.308], [-9.308, -6.671, 9.308], [-4.658, -0.886, 9.621], [-1.551, -0.888, 9.615], [-13.968, -0.882, 9.614], [-10.86, -0.878, 9.615], [-7.761, -0.882, 9.628], [-6.19, -3.195, 10.804], [-9.295, 4.085, 10.794], [-6.189, 4.081, 10.784], [-12.392, -3.193, 10.775], [-9.294, -3.207, 10.798], [-10.854, 2.602, 11.132], [-7.746, 2.588, 11.126], [-4.634, 2.597, 11.102], [-10.85, -4.692, 11.111], [-7.748, -4.697, 11.119], [-12.417, 1.101, 11.444], [-9.316, 1.095, 11.479], [-6.201, 1.092, 11.484], [-3.094, 1.088, 11.426], [-9.312, -6.204, 11.466], [-4.608, -1.221, 12.571], [-7.706, 6.043, 12.541], [-13.934, -1.204, 12.525], [-10.777, -1.212, 12.551], [-7.722, -1.218, 12.585], [-6.173, -2.678, 12.939], [-9.274, 4.58, 12.903], [-6.155, 4.601, 12.893], [-12.364, -2.636, 12.867], [-9.258, -2.687, 12.933], [-10.83, 3.123, 13.261], [-7.705, 3.106, 13.243], [-4.587, 3.142, 13.197], [-10.833, -4.168, 13.211], [-7.713, -4.178, 13.232], [-15.224, 0.791, 14.683], [-18.333, 0.498, 14.456], [-9.296, 4.988, 15.178], [-13.537, 2.59, 16.348], [-18.52, 2.739, 15.74], [-21.352, 1.08, 14.806], [-12.441, 5.241, 15.161], [-15.586, 4.827, 15.256], [-12.437, -1.899, 15.086], [-15.463, -2.322, 15.168], [-8.881, 0.768, 14.72], [-11.988, 0.806, 14.574], [-13.794, -0.357, 17.564], [-16.897, -1.243, 17.648], [-7.808, 2.981, 16.882], [-10.678, 2.673, 16.714], [-16.05, 1.832, 17.674], [-19.322, 0.902, 17.676], [-10.984, 5.372, 17.808], [-14.286, 4.852, 17.883], [-17.711, 4.506, 17.837], [-14.548, -3.524, 17.756], [-13.261, 7.61, 17.579], [-10.344, -0.115, 17.502], [-15.597, -0.042, 20.216], [-18.958, -0.65, 20.216], [-10.943, 3.606, 20.216], [-14.304, 2.998, 20.216], [-17.666, 2.39, 20.216], [-21.027, 1.782, 20.216], [-13.011, 6.037, 20.216], [-16.373, 5.43, 20.216], [-13.528, -2.473, 20.216], [-16.89, -3.081, 20.216], [-8.874, 1.174, 20.216], [-12.236, 0.566, 20.216], [-13.787, -0.649, 22.785], [-17.148, -1.257, 22.785], [-9.133, 2.998, 22.785], [-12.494, 2.39, 22.785], [-15.856, 1.782, 22.785], [-19.217, 1.174, 22.785], [-11.201, 5.43, 22.785], [-14.563, 4.822, 22.785], [-17.924, 4.214, 22.785], [-15.08, -3.689, 22.785], [-13.27, 7.861, 22.785], [-10.426, -0.042, 22.785]]}, "work_of_adhesion_is_capped": "The calculated work to part is larger than the metal's own work of cohesion, so the work of adhesion is the latter. The work to part is the interface's, and a margin of under about 0.1 J/m² doesn't settle which would break first.", "notes_on_the_results": {"warnings": ["The first layer's atoms have moved sideways against one another by 1.0 Å in rms, so that layer has turned or rearranged under the rest of the film, and the results are for that structure. In PET-MAD this placing takes 3.77 J/m² to part, against a median of 3.77 for all 16.", "Relaxed from where they part, the two sides would give 4.27 J/m². The work to part is less, since a side lies lower when it's relaxed as it was first made."]}, "run_times": ["search of a film's placings with PET-MAD (123 atoms): 114 s on 16 vCPUs (AMD EPYC).", "r²SCAN+rVV10 relaxation of a slab, 6 runs (48 to 123 atoms): 28 to 1,063 s each on 16 vCPUs (AMD EPYC, Intel Xeon)."]}